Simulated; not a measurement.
{"formula": "LaFe2Ga2B", "space_group": "P4/mmm", "property": "plasma frequency and Fermi velocity", "method": {"name": "r²SCAN", "program": "The DFT code and BoltzTraP2 26.3.1", "known_error": "In our tests on 28 metals, its plasma frequencies missed the measured ones by 13% in the median and were mostly too high, most of all in the magnets Fe and FeSn, at 1.7 and 2.6 times the measured."}, "notes": ["BoltzTraP2 interpolated the bands from 3312 irreducible k-points. The sums over the Fermi surface are at 300 K, without spin–orbit coupling. The plasma frequency is Drude's, unscreened. All electrons are taken to have one mean free path λ, which isn't calculated. Correlations that make electrons heavier are left out.", "These are the figures of the magnetic order that is given, and can change much with that order.", "The remaining notes are on the crystal's structure and ground state.", "r²SCAN puts the magnetic metals Cr, Fe and Co too low in energy beside many of their compounds, so one that has been made can seem unstable, most of all where that element is among its competing phases.", "r²SCAN can give a metal moments that are too large, or that the real one lacks, and can choose the wrong order."], "caution": "The crystal's structure or ground state is in some doubt; see the notes after the results.", "values": {"plasma_frequency_eV": 1.89, "rms_fermi_velocity_1e5_m_per_s": 2.57, "resistivity_times_mean_free_path_1e-16_ohm_m2": 38.0, "lowest_plasma_frequency_eV": 1.42, "highest_plasma_frequency_eV": 2.08, "resistivity_times_mean_free_path_along_best_axis_1e-16_ohm_m2": 31.1, "resistivity_times_mean_free_path_along_worst_axis_1e-16_ohm_m2": 68.2}, "structure": {"cell": {"a": 4.072, "c": 5.707}, "sites": [["La", "1a", 0, 0, 0], ["Fe", "2e", 0, 0.5, 0.5], ["Ga", "2h", 0.5, 0.5, 0.2407], ["B", "1b", 0, 0, 0.5]], "relaxed_in": "r²SCAN", "starting_structure": "a calculated one from the Alexandria database"}, "ground_state": {"method": "r²SCAN", "program": "dft", "energy_above_hull_meV_per_atom": 191, "magnetic_order": "antiferromagnetic"}, "notes_on_the_results": {"notes": ["The plasma frequency is 2.08 eV in the ab plane and 1.42 along c, with a root mean square of 1.89. On their own k-mesh, these sums have 0.33 states per eV and atom at the Fermi level.", "The resistivity times λ is 31.1 × 10⁻¹⁶ Ω m² in the ab plane and 68.2 along c, with a harmonic mean of 38.0.", "The remaining notes are on the crystal's structure and ground state.", "In its magnetic order, a distortion strains the crystal by up to 1.0%, which is averaged out in the structure that is given."]}, "run_times": {"this_property": ["r²SCAN single point with band energies, 14 runs (12 atoms, 432 k-points, spin-polarised): from 11 s (bands at 80 k-points) to 1.9 min (bands at 320 k-points) on 16 vCPUs, summing to 14 min.", "BoltzTraP2, band interpolation and Boltzmann transport, 4 runs (12 atoms, 14 bands): from 4 s (80 irreducible k-points) to 11 s (1,241 irreducible k-points) on 4 vCPUs (AMD EPYC), summing to 24 s.", "BoltzTraP2, band interpolation and Boltzmann transport (12 atoms, 14 bands, 3,312 irreducible k-points): 37 s on 32 vCPUs (AMD EPYC).", "Together these used 4.1 vCPU-hours."]}}